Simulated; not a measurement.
{"material": "amorphous Nb₂O₅", "defect": "H in place of O", "method": "These results are calculated by density functional theory, in the hybrid HSE06 unless a key names another functional. The film is modelled by 6 periodic cells, with no surface, which were chosen from 8 for a low energy and a wide gap. First the learned potential PET-MAD-S 1.6 quenched them from the melt at about 60 K/ps, with springs to keep hot anions from pairing. r²SCAN then aged each by keeping whichever of over 100 local disturbances lowered it, and r²SCAN+rVV10 relaxed it to zero stress. Plain r²SCAN then relaxed its atoms once more. Each site is a random O atom of a cell. The film only relaxes about the defect, and isn't melted or annealed with it, so an impurity that was there during growth may be bonded otherwise. Our plane-wave PAW DFT code relaxed each charge at fixed volume and spin, first in r²SCAN (500 eV) from distorted starts and from the neighbouring charges' structures, and then in HSE06 (450 eV) from the best of those, at Γ. Spin–orbit coupling and zero-point motion are left out. Charged cells have Kumagai and Oba's correction, and vertical levels that of Gake et al., both in our own code, with the film's dielectric constants from perturbation theory in r²SCAN, at Γ in one to three of its cells.", "known_error": "In our tests, mostly on vacancies, H and main-group guests in oxides and nitrides, a site's thermodynamic level in HSE06 moved by 0.05 eV in VASP at the same structures (root mean square), by 0.2 in a cell four times as large, and by 0.2 with 60% more starts, which moved a mean of six sites by 0.1. Most hardly moved, and a few by 1 eV or more. Those starts moved HSE06's vertical levels by 0.4 eV, and formation energies in both HSE06 and r²SCAN by 0.2, apart from two sites in Si₃N₄. Where we compared them, HSE06's gaps of such cells lay from about 1.5 eV under measured ones (SiO₂ and AlN) to about 1 over (Nb₂O₅), so whether a level near an edge is in a real film's gap isn't settled.", "check_against_measurements": "In HSE06, eleven vertical levels in amorphous oxides were 0.9 eV from measured absorption, photoemission and detrapping energies (root mean square), which misses our bar of 0.6, though an absorption also has the attraction that these leave out. The error in a change was 1.2 eV, against 2.1 for predicting none. HSE06's thermodynamic levels in two silicate glasses failed against redox potentials in melts: under 80% of pairs were in order, and changes were worse than predicting none. A melt compensates each charge and these cells don't, and the errors follow the defect's charge, by about 1 eV for each unit.", "warnings": ["Some of these results are doubtful; see the notes after them."], "definitions": "A level is the Fermi level at which two relaxed charges are equal in energy, whatever barrier lies between them. A vertical level keeps the atoms of its first charge, and has no attraction between electron and hole. Each method's edges are its own highest filled and lowest empty levels of the same cell with nothing added. They can be tail states, and they and the film's own traps can lie on the miscoordinated atoms that a fast quench leaves. U is the level at which a charge gains an electron less that at which it loses one. It is given only at sites where every carrier is on or beside the defect, so its mean needn't be the difference of the mean levels. A carrier counts as spread if under about half of it lies in a sphere of 15 atoms' volume. So small a cell can't hold a shallow, hydrogen-like state. A state with no unpaired electron is spin-restricted. Each method has its own state of each charge, which is the lowest that it found, except that one with a spread carrier has to be 0.7 eV lower to count, and one with a carrier trapped elsewhere 0.5 eV. Charges that weren't tried can be lower, as the film itself can trap further carriers. A bond is any contact within 0.45 Å of the covalent radii's sum that no third atom bridges at over 80°. Formation energies have the Fermi level at the method's own valence edge, and exchange atoms with H₂ molecules and O₂ molecules. They leave out what the glass itself gained, where undoing the defect shows a gain. An atom's spin or share is that in its Voronoi cell.", "charges_tried": ["+1", "0", "−1"], "site": "1 of 6", "place_angstrom": [6.44, 10.24, 12.13], "bonds_of_the_O_that_was_there_in_r2scan": "Nb at 1.88, Nb at 1.93 Å", "the_host_cells_atoms_by_number_of_bonds_in_r2scan": {"Nb": {"5": 5, "6": 20, "7": 5}, "O": {"2": 46, "3": 28, "4": 1}}, "structure_before_relaxing_made_from_the_r2scan_host": {"lattice_angstrom": [[11.512, -0.015, 0.574], [-0.01, 10.748, 0.64], [0.573, 0.649, 11.351]], "positions_angstrom": {"Nb1": [6.66, 9.51, 2.52], "Nb2": [5.42, 9.87, 7.7], "Nb3": [1.35, 2.4, 8.86], "Nb4": [9.35, 10.82, 0.12], "Nb5": [4.85, 7.41, 5.69], "Nb6": [8.28, 1.23, 5.79], "Nb7": [1.37, 9.52, 9.82], "Nb8": [2.93, 7.28, 12.13], "Nb9": [1.31, 6.14, 6.34], "Nb10": [6.07, 6.37, 10.17], "Nb11": [9.18, 4.32, 4.48], "Nb12": [0.21, 3.39, 5.44], "Nb13": [8.45, 7.42, 4.72], "Nb14": [11.64, 7.8, 3.93], "Nb15": [4.45, 2.54, 7.27], "Nb16": [4.84, 9.69, 11.32], "Nb17": [7.38, 2.85, 9.11], "Nb18": [4.88, 6.33, 2.7], "Nb19": [8.22, 8.67, 9.58], "Nb20": [0.41, 5.66, 10.1], "Nb21": [8.89, 1.68, 2.22], "Nb22": [4.58, 11.41, 5.07], "Nb23": [0.83, 11.32, 3.8], "Nb24": [3.16, 1.67, 0.41], "Nb25": [9.33, 5.88, 8.01], "Nb26": [3.36, 6.82, 8.75], "Nb27": [10.09, 7.29, 0.98], "Nb28": [10.92, 9.35, 7.28], "Nb29": [5.66, 3.29, 1.01], "Nb30": [5.6, 3.68, 4.57], "O31": [0.55, 2.57, 7.08], "O32": [9.12, 7.92, 11.44], "O33": [4.17, 7.73, 4.01], "O34": [11.04, 6.0, 12.29], "O35": [8.21, 5.82, 3.73], "O36": [5.47, 10.42, 3.51], "O37": [7.19, 9.56, 8.24], "O38": [9.99, 12.15, 1.37], "O39": [10.49, 0.82, -1.7], "O40": [3.96, 7.71, 1.37], "O41": [9.75, 2.8, 5.75], "O42": [4.13, 2.53, 5.24], "O43": [11.93, 7.79, 10.79], "O44": [4.77, 5.55, 8.98], "O45": [2.79, 2.76, 10.28], "O46": [1.93, 0.61, 9.08], "O47": [2.37, 6.08, 10.71], "O48": [7.7, 6.59, 9.14], "O49": [9.35, 10.58, 6.9], "O50": [2.84, 3.19, 7.82], "O51": [5.41, 2.15, 3.33], "O52": [1.75, 4.51, 5.46], "O53": [2.94, 11.13, 4.53], "O54": [3.98, 11.17, 11.95], "O55": [4.82, 10.13, 9.47], "O56": [0.87, 9.41, 3.04], "O57": [3.27, 6.6, 6.67], "O58": [9.48, 3.37, 2.92], "O59": [10.19, 8.12, 5.31], "O60": [9.85, 7.58, 2.89], "O61": [4.17, 11.39, 7.31], "O62": [8.54, 4.27, 8.42], "O63": [0.89, 2.18, 4.26], "O64": [4.3, 7.54, 10.4], "O65": [8.35, 1.92, 10.3], "O66": [7.4, 3.32, 4.95], "O67": [10.93, 4.8, 4.67], "O68": [11.14, 9.9, 11.85], "O69": [8.16, 10.55, 1.92], "O70": [0.44, 10.28, 5.51], "O71": [10.45, 5.92, 9.6], "O72": [6.74, 7.34, 5.71], "O73": [7.89, 1.93, 7.56], "O74": [4.99, 5.6, 4.65], "O75": [9.43, 8.01, 8.16], "O76": [6.58, 8.27, 10.51], "O77": [-0.81, 0.88, 2.57], "O78": [0.7, 6.99, 1.65], "O79": [1.66, 5.92, 8.36], "O80": [6.46, 0.56, 5.78], "O81": [6.72, 4.38, 10.44], "O82": [8.93, 10.21, 10.26], "O83": [5.55, 2.26, 8.82], "O84": [5.95, 6.1, 12.02], "O85": [4.77, 9.42, 5.85], "O86": [6.32, 7.53, 2.49], "O87": [0.52, 3.81, 9.87], "O88": [3.72, 3.36, 1.14], "O89": [3.06, 5.69, 2.24], "O90": [11.55, 9.89, 8.91], "O91": [4.96, 7.95, 7.81], "O92": [5.75, 4.5, 2.75], "O93": [1.84, 1.26, 1.68], "O94": [11.93, 7.75, 7.34], "O95": [2.58, 9.11, 11.28], "O96": [8.25, 1.01, 3.88], "O97": [8.87, 5.9, 6.17], "O98": [5.19, 1.59, 0.39], "O99": [5.5, 3.93, 6.63], "O100": [2.48, 8.59, 8.67], "O101": [11.13, 5.18, 7.26], "O102": [7.82, 9.0, 4.05], "O103": [1.27, 6.96, 4.52], "O104": [7.43, 2.61, 1.48], "H105": [6.44, 10.24, 12.13]}}, "gap_in_hse06_ev": 4.23, "gap_in_r2scan_ev": 3.12, "levels": [{"charges": "+1/0", "above_valence_edge_in_hse06_ev": 4.11, "below_conduction_edge_in_hse06_ev": 0.13, "above_valence_edge_in_r2scan_ev": 3.12, "notes_on_hse06": ["Here the spin changes on the atoms beside the H, and hardly on the H itself."]}, {"charges": "0/−1", "above_valence_edge_in_hse06_ev": 3.66, "below_conduction_edge_in_hse06_ev": 0.57, "above_valence_edge_in_r2scan_ev": 3.04, "notes_on_hse06": ["Here a carrier lies mainly on the film's atoms beyond the defect's first neighbours at charge −1, in a trap that the film has anyway or that the defect made."]}, {"charges": "+1/−1", "above_valence_edge_in_hse06_ev": 3.88, "below_conduction_edge_in_hse06_ev": 0.35, "above_valence_edge_in_r2scan_ev": 3.08, "notes_on_hse06": ["Here a carrier lies mainly on the film's atoms beyond the defect's first neighbours at charge −1, in a trap that the film has anyway or that the defect made."]}], "vertical_levels": [{"from_charge": "0", "to_charge": "+1", "above_valence_edge_in_hse06_ev": 3.14, "below_conduction_edge_in_hse06_ev": 1.09}], "states_in_hse06": [{"charge": "+1", "unpaired_electrons": 0, "lowest_of_the_charges_tried_at_fermi_levels": "below 3.88 eV", "formation_energy_in_hse06_ev": 0.26, "formation_energy_in_r2scan_ev": 1.3, "correction_included_in_hse06_ev": -0.06, "bonds_of_the_added_H": "Nb at 1.84, Nb at 1.97 Å", "unpaired_electrons_tried_in_either_method": [0], "starts": {"HSE06": 2, "r²SCAN": 7}, "largest_force_ev_per_angstrom": 0.029, "relaxed_positions_of_atoms_that_moved_over_0.15_angstrom": {"Nb1": [6.57, 9.17, 2.47], "Nb2": [5.42, 10.0, 7.58], "Nb4": [9.26, 10.71, 0.07], "Nb11": [9.23, 4.38, 4.65], "Nb16": [4.64, 9.55, 11.2], "Nb21": [8.9, 1.9, 2.4], "Nb22": [4.75, 11.37, 4.77], "Nb26": [3.49, 6.98, 8.53], "O33": [4.72, 7.93, 3.79], "O36": [5.51, 10.54, 3.24], "O38": [9.65, 11.75, 1.59], "O39": [10.47, 0.84, -1.54], "O42": [4.37, 2.38, 5.21], "O44": [4.86, 5.64, 8.86], "O47": [2.23, 5.83, 11.1], "O51": [5.38, 2.3, 3.15], "O57": [3.27, 6.75, 6.47], "O58": [9.48, 3.57, 2.96], "O61": [4.2, 11.44, 7.56], "O63": [1.01, 2.15, 4.4], "O64": [4.18, 7.42, 10.34], "O69": [7.87, 9.84, 1.47], "O74": [4.86, 5.65, 4.56], "O77": [-0.71, 1.12, 2.67], "O79": [1.84, 6.01, 8.38], "O82": [8.94, 10.16, 10.12], "O83": [5.59, 2.43, 8.74], "O84": [5.76, 5.93, 11.99], "O86": [6.43, 7.32, 2.07], "O88": [3.69, 3.22, 1.27], "O91": [4.93, 8.05, 7.64], "O92": [5.89, 4.58, 2.74], "O99": [5.36, 4.08, 6.52], "O102": [7.64, 8.87, 4.05], "H105": [6.11, 10.07, 12.17]}}, {"charge": "0", "unpaired_electrons": 1, "carriers": "on or beside the defect", "formation_energy_in_hse06_ev": 4.37, "formation_energy_in_r2scan_ev": 4.42, "bonds_of_the_added_H": "Nb at 1.85, Nb at 1.95 Å", "atoms_with_most_spin": [{"atom": "Nb1", "spin": 0.54, "from_the_added_atom_angstrom": 1.9, "bonds": "O at 1.86, O at 1.94, H at 1.95, O at 1.95, O at 1.98, O at 2.44 Å"}, {"atom": "Nb4", "spin": 0.13, "from_the_added_atom_angstrom": 3.8, "bonds": "O at 1.89, O at 1.91, O at 1.97, O at 2.01, O at 2.03, O at 2.07 Å"}, {"atom": "Nb13", "spin": 0.1, "from_the_added_atom_angstrom": 5.3, "bonds": "O at 1.80, O at 1.85, O at 1.96, O at 2.02, O at 2.19, O at 2.32 Å"}], "other_minima": [{"uncorrected_energy_over_this_in_hse06_ev": -0.25, "unpaired_electrons": 1, "carriers": "some trapped elsewhere in the film"}], "unpaired_electrons_tried_in_either_method": [1], "starts": {"HSE06": 4, "r²SCAN": 11}, "largest_force_ev_per_angstrom": 0.03, "relaxed_positions_of_atoms_that_moved_over_0.15_angstrom": {"Nb1": [6.43, 9.2, 2.5], "Nb2": [5.43, 9.99, 7.58], "Nb3": [1.18, 2.31, 8.92], "Nb4": [9.16, 10.62, 0.24], "Nb5": [4.94, 7.47, 5.55], "Nb11": [9.19, 4.41, 4.66], "Nb16": [4.66, 9.55, 11.18], "Nb18": [4.94, 6.28, 2.56], "Nb21": [8.89, 1.93, 2.39], "Nb22": [4.68, 11.41, 4.87], "Nb26": [3.49, 6.99, 8.52], "O33": [4.76, 7.96, 3.76], "O36": [5.48, 10.58, 3.32], "O38": [9.69, 11.9, 1.55], "O39": [10.53, 0.8, -1.48], "O42": [4.28, 2.44, 5.2], "O43": [12.03, 7.73, 10.9], "O44": [4.85, 5.63, 8.87], "O47": [2.24, 5.83, 11.08], "O51": [5.34, 2.3, 3.18], "O57": [3.27, 6.76, 6.47], "O58": [9.46, 3.58, 2.96], "O64": [4.19, 7.43, 10.33], "O69": [7.91, 9.92, 1.46], "O74": [4.87, 5.67, 4.54], "O77": [-0.73, 1.09, 2.66], "O79": [1.84, 6.0, 8.36], "O82": [8.96, 10.16, 10.1], "O83": [5.59, 2.39, 8.73], "O84": [5.77, 5.95, 11.97], "O86": [6.45, 7.3, 2.07], "O88": [3.68, 3.23, 1.22], "O91": [4.95, 8.04, 7.65], "O99": [5.33, 4.08, 6.52], "O102": [7.66, 8.87, 4.01], "H105": [6.18, 10.08, 12.1]}}, {"charge": "−1", "unpaired_electrons": 0, "carriers": "some trapped elsewhere in the film", "lowest_of_the_charges_tried_at_fermi_levels": "above 3.88 eV", "formation_energy_in_hse06_ev": 8.03, "formation_energy_in_r2scan_ev": 7.46, "correction_included_in_hse06_ev": 0.06, "bonds_of_the_added_H": "Nb at 1.93, Nb at 1.94 Å", "trapped_pairs": [{"what": "a pair of electrons", "mainly_on": [{"atom": "Nb8", "share": 0.32, "from_the_added_atom_angstrom": 4.5, "bonds": "O at 1.90, O at 1.93, O at 1.98, O at 1.99, O at 2.15 Å"}, {"atom": "Nb16", "share": 0.26, "from_the_added_atom_angstrom": 1.9, "bonds": "O at 1.91, H at 1.93, O at 1.97, O at 1.98, O at 2.10, O at 2.16, O at 2.42 Å"}]}], "other_minima": [{"uncorrected_energy_over_this_in_hse06_ev": 0.07, "unpaired_electrons": 2}, {"uncorrected_energy_over_this_in_hse06_ev": 0.18, "unpaired_electrons": 2}, {"uncorrected_energy_over_this_in_hse06_ev": 0.32, "unpaired_electrons": 0, "carriers": "some spread over the cell"}], "unpaired_electrons_tried_in_either_method": [0, 2], "starts": {"HSE06": 5, "r²SCAN": 15}, "largest_force_ev_per_angstrom": 0.05, "relaxed_positions_of_atoms_that_moved_over_0.15_angstrom": {"Nb1": [6.36, 9.21, 2.28], "Nb4": [9.2, 10.65, 0.14], "Nb6": [8.25, 1.33, 6.04], "Nb7": [1.22, 9.58, 9.65], "Nb8": [2.83, 7.48, 11.91], "Nb11": [9.17, 4.41, 4.7], "Nb13": [8.26, 7.67, 4.46], "Nb14": [11.53, 7.9, 3.85], "Nb15": [4.37, 2.43, 7.19], "Nb16": [4.69, 9.48, 11.36], "Nb17": [7.2, 2.82, 9.37], "Nb21": [8.88, 1.86, 2.51], "Nb22": [4.66, 11.32, 4.99], "Nb24": [3.3, 1.54, 0.35], "Nb25": [9.25, 5.75, 8.1], "Nb28": [10.84, 9.33, 7.14], "O31": [0.42, 2.67, 7.27], "O32": [9.22, 7.86, 11.24], "O35": [8.46, 5.85, 3.81], "O36": [5.43, 10.42, 3.28], "O38": [9.54, 11.63, 1.69], "O39": [10.52, 0.87, -1.39], "O40": [4.91, 8.02, 1.61], "O47": [2.47, 6.11, 10.5], "O50": [2.81, 3.05, 7.83], "O51": [5.58, 2.07, 3.42], "O54": [4.07, 11.09, 12.18], "O56": [0.76, 9.53, 3.03], "O58": [9.45, 3.51, 2.99], "O59": [10.01, 8.17, 5.24], "O60": [9.77, 7.74, 2.76], "O61": [4.06, 11.3, 7.27], "O62": [8.48, 4.19, 8.64], "O63": [1.0, 2.07, 4.49], "O67": [10.98, 4.65, 4.76], "O68": [11.18, 9.82, 11.68], "O69": [7.85, 9.66, 1.25], "O73": [7.89, 1.96, 7.73], "O77": [-0.69, 1.19, 2.62], "O78": [0.61, 7.13, 1.63], "O80": [6.4, 0.72, 5.89], "O82": [9.05, 10.2, 9.97], "O83": [5.54, 2.18, 8.67], "O84": [6.09, 6.09, 12.07], "O85": [4.93, 9.42, 5.78], "O86": [6.69, 7.3, 2.91], "O87": [0.69, 3.83, 10.05], "O88": [3.9, 3.14, 1.35], "O89": [3.27, 6.13, 2.02], "O95": [2.61, 9.26, 11.2], "O97": [8.8, 5.58, 6.32], "O98": [5.3, 1.77, -0.09], "O102": [7.74, 9.27, 3.84], "O103": [1.08, 6.96, 4.43], "H105": [6.23, 10.48, 11.94]}}], "notes_on_the_results": {"warnings": ["A later check found that this learned potential's quench tends to leave Nb₂O₅ too open. We haven't tested how that affects the defects."]}}